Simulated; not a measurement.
{"property": "capture of carriers at a defect's level", "host": "Hf₀.₅Zr₀.₅O₂ in hafnia's polar orthorhombic form, with Hf and Zr in alternate (001) planes", "formula": "HfZrO4", "space_group": "Pc", "defect": "F on a site of O next to an interstitial H", "symbol": "F_O–H_i", "level": "(+2/+1)", "lies_on": "site 1 of O's 4 kinds (1 Hf and 2 Zr at a mean 2.11 Å in the crystal)", "series": ["Capture at the levels of F_O–H_i in Hf₀.₅Zr₀.₅O₂ in hafnia's polar orthorhombic form, with Hf and Zr in alternate (001) planes", "Capture at the (+2/+1) level of F_O in Hf₀.₅Zr₀.₅O₂ in hafnia's polar orthorhombic form, with Hf and Zr in alternate (001) planes, alone and with a neighbouring defect", "Capture at the (+2/+1) level of H_i in Hf₀.₅Zr₀.₅O₂ in hafnia's polar orthorhombic form, with Hf and Zr in alternate (001) planes, alone and with a neighbouring defect"], "method": "Every value is calculated by DFT, and not measured, in our plane-wave PAW DFT code. Each is under its method's name: the screened hybrid HSE06; DD-r²SCAN, which is r²SCAN with a share of 1/ε∞ = 0.205 of unscreened exact exchange; the middle-range hybrid HISS; or plain r²SCAN, whose gap is too narrow. The cell has 144 sites, on r²SCAN's lattice, with one mean-value k-point and smooth cutoffs centred on 510 eV (HSE06 and HISS) and 570 eV (DD-r²SCAN and r²SCAN). Each charge's start came from a search of many sites, shapes and spins in r²SCAN and HSE06, on an earlier build. HSE06 relaxed those starts. To find two states that a downhill path joins, one charge's structure is then given the other charge and relaxed. Each method relaxed both states at those spins, and followed each along the line through the minima, with closed shells kept unpolarised. Lower electronic states were searched for at both minima's structures, and not at the other points. The points take a looser SCF tolerance than the default, which moved a test's energy by under 0.2 meV. Where the carrier leaves its orbital on the defect, the difference of the two curves is extended as a straight line. Levels have Kumagai and Oba's correction (Phys. Rev. B 89, 195205), and count from that method's own band edges. The ions beyond the cell are added, as a second vibration that a point charge displaces, to the relaxation energies, Huang–Rhys factors, light, barriers and cross-sections. Cross-sections follow Alkauskas, Yan and Van de Walle (Phys. Rev. B 90, 075202), on each method's anharmonic curves. All take HSE06's electron–phonon coupling with the bands within 26 meV of the edge, uncorrected for the cell's charge, and a point charge's Sommerfeld factor at HSE06's harmonic mean mass. That analysis is by our own code. There is no spin–orbit coupling, dispersion term, vibrational entropy or narrowing of the gap by vibrations.", "lab_check": {"result": "This kind missed most of the marks that were set before it was compared with measurements. Only its levels passed. The figures are HSE06's, mostly for Si, Ge and GaN, and no gate oxide or silicon nitride was checked.", "levels": "Passed in HSE06 and DD-r²SCAN, and missed in the other two. 55 of 57 were found, and missed by 0.13 eV on average (10% of the gap), and by up to 0.67. DD-r²SCAN's missed by 0.13, HISS's by 0.18 and r²SCAN's by 0.28. Differences within a host missed by 0.14 eV, which is 90% of their mean size, though those over 0.2 eV had the right sign in 93% of pairs. The only three in oxides (Ga₂O₃ and ZnO) were all about 0.4 eV too shallow (34 to 71% of their depth). HSE06's gaps of GaN and AlN are 8% too narrow, and the other hybrids' 5 to 16% too wide. Oxides' gaps may be further off.", "relaxation_energies": "Missed. 20 were too large by 0.17 eV on average (53% of the measured mean), as an offset and not a factor, and the other hybrids' were larger still. In GaN about 0.07 eV of that comes from how the measured ones are defined. Changes within a host were good to 28%, and those over 0.1 eV had the right sign in 96% of pairs. Ten phonon energies were 37% too low, largely as they leave out the ions beyond the cell.", "light": "Missed. All 16 energies were too low, by 0.45 eV on average (17%; DD-r²SCAN's missed by 12% and HISS's by 11%) and by up to 1.3 in ZnO, though changes over 0.2 eV within a host all had the right sign. Ten widths in GaN were within 11% on average, but their order was unreliable.", "cross_sections": "Missed badly. 30 of 44 got a value. The 16 that release under three times their relaxation energy were off by a median factor of 10, and by up to 10⁵. The other 14 were off by a median factor of about 6,000, and by up to 10¹⁰ or more, nearly all too low, as were all 7 at attractive centres.", "barriers": "Missed. The cross-sections' own had a value for only 11, which missed by 0.02 eV on average, or as much as their size. Of the 16 classical barriers on the curves, 8 were under 0.1 eV, and the rest were 0.12 to 2.3 eV. So a high barrier or a small cross-section here doesn't show that the real capture is slow."}, "known_error": "A random sample, of 69 levels of 25 defects, was repeated in HSE06 in a cell about twice as large, at one k-point. In gaps over 2 eV the levels moved by 0.3% of the gap on average, the relaxation energies by 1.5% of their mean and the barriers by 5% of theirs. In narrower gaps those were 1.3%, 7% and 27%, the last mostly in a few cases. Cross-sections typically moved under twofold, but at worst by over 10⁵ (in Ge). By the later, fuller set of those repeats, about one in nine distances between the minima, and one in seven Huang–Rhys factors, moved by 10% or more. Searching 26 crossings in all coordinates changed their barriers by about 20% of their mean, and lowered 5 by over 0.1 eV. In a small cell, VASP's HSE06 repeated 172 sums of the two relaxation energies to 0.3% of their mean in the wider gaps, and to 0.5% in the narrower. In one more it ended in another electronic state, and was 55% higher. A barrier that rests on an extended curve is rough. Searching 61 defects again, with three times the random moves, found a lower state at 7 of their 183 stable charges (4%).", "definitions": "Q is the mass-weighted distance along the straight line from the higher charge's minimum (x = 0) to the lower's (x = 1). A charge's relaxation energy is its energy at the other's structure above its own minimum. Its phonon energy is from the cell's curvature along Q about that minimum, and its Huang–Rhys factor counts the phonons in its relaxation. A barrier on the curves is the least classical energy at which the two states meet, with the carrier at its band's edge. Tunnelling or a crossing off the line can make a real activation energy far lower, and a repulsive centre's field adds to it. Marcus's is (released − λ)²/4λ, for the mean relaxation energy λ, where the two are within twofold. A capture is inverted if it releases more than the final charge's relaxation energy. Light's energies are vertical ones, between the level and that band's edge. They're given where they lie in the gap and both charges keep the carrier on the defect, and don't show that it glows. A width is at half height, for a Gaussian. It takes one vibration along the line for all those in the cell, and so is narrower than they would give wherever soft and stiff ones both take part. A cross-section is for direct capture by many phonons alone, into one final structure, and is the coefficient over √(3kT/m), with the density-of-states mass. It leaves out capture through excited or hydrogen-like states, other vibrations, Auger capture and light, so a real one can be far larger. The carrier is taken to be in its band, though many oxides trap holes by themselves. A host's atom between the sites, with an empty site beside it, has sometimes just swung aside by about 1 Å, with its bonds whole. A small v is a vacancy.", "notes_with_values_in_HSE06_unless_they_name_another_method": ["In this host HSE06 traps a hole with no defect, about 0.35 eV from its band's edge. So a defect binds one only by as much as its level is deeper than that.", "Some of these results are doubtful; see the notes after them."], "band_gap_eV": {"HSE06": 5.62, "DD-r²SCAN": 6.33, "HISS": 6.49, "r²SCAN": 4.47}, "level_above_valence_band_eV": {"HSE06": 5.1, "DD-r²SCAN": 5.54, "HISS": 5.81, "r²SCAN": 4.3}, "distance_between_the_minima_u½Å": {"HSE06": 2.07, "DD-r²SCAN": 2.03, "HISS": 1.76, "r²SCAN": 1.69}, "longest_move_of_an_atom_Å": {"HSE06": 0.2, "DD-r²SCAN": 0.19, "HISS": 0.16, "r²SCAN": 0.17}, "part_of_each_relaxation_energy_from_ions_beyond_the_cell_eV": 0.29, "states": [{"charge": 2, "net_spin_μB": 0, "structure_in_HSE06": "One H lies between the sites, with 1 O at 0.97 Å. One F lies on a 3-fold site of O, with 2 Zr at 2.14 to 2.32 Å, 1 Hf at 2.29 Å and 5 O at 2.47 to 2.77 Å. Those two atoms are 2.99 Å apart.", "relaxation_energy_eV": {"HSE06": 1.05, "DD-r²SCAN": 1.09, "HISS": 1.08, "r²SCAN": 0.8}, "phonon_energy_meV": {"HSE06": 39, "DD-r²SCAN": 41, "HISS": 47, "r²SCAN": 39}, "Huang_Rhys_factor": {"HSE06": 23.0, "DD-r²SCAN": 23.0, "HISS": 20.0, "r²SCAN": 17.0}}, {"charge": 1, "net_spin_μB": 1, "structure_in_HSE06": "One H lies between the sites, with 1 O at 0.97 Å. One F lies on a 3-fold site of O, with 2 Zr at 2.20 to 2.30 Å, 1 Hf at 2.26 Å and 6 O at 2.46 to 2.82 Å. Those two atoms are 2.97 Å apart.", "relaxation_is_a_rough_one_from_an_extended_curve_in": "HSE06, DD-r²SCAN, HISS and r²SCAN", "relaxation_energy_eV": {"HSE06": 0.83, "DD-r²SCAN": 0.9, "HISS": 0.88, "r²SCAN": 0.43}, "phonon_energy_meV": {"HSE06": 35, "DD-r²SCAN": 37, "HISS": 44, "r²SCAN": 26}, "Huang_Rhys_factor": {"HSE06": 19.0, "DD-r²SCAN": 20.0, "HISS": 17.0, "r²SCAN": 8.9}}], "electron_capture": {"reaction": "F_O–H_i(+2) + e⁻ → F_O–H_i(+1)", "centre": "attractive", "energy_released_eV": {"HSE06": 0.51, "DD-r²SCAN": 0.8, "HISS": 0.69, "r²SCAN": 0.16}, "barrier_rests_on_an_extended_curve_in": "HSE06, DD-r²SCAN, HISS and r²SCAN", "barrier_on_the_curves_eV": {"HSE06": 0.03, "DD-r²SCAN": 0.0, "HISS": 0.01, "r²SCAN": 0.04}, "Marcus's_barrier_eV": {"HSE06": 0.05, "DD-r²SCAN": 0.01, "HISS": 0.02, "r²SCAN": 0.08}, "absorbed_light_that_frees_the_carrier_eV": {"HSE06": 1.57, "DD-r²SCAN": 1.88, "HISS": 1.77, "r²SCAN": 0.97}, "doubts_on_the_cross_section": "A value over 2.4e-14 cm² passes what s-wave scattering allows at 300 K, so it only shows that the capture is very fast.", "direct_multiphonon_cross_section_at_300_K_cm²": {"HSE06": 3e-13, "DD-r²SCAN": 7.8e-13, "HISS": 4.5e-13, "r²SCAN": 2.2e-13}, "its_range_among_the_hybrids_in_decades": 0.4, "in_HSE06": {"coupling_eV_per_u½Å": 0.063, "coupling_taken_at": "F_O–H_i(+1)", "Sommerfeld_factor_at_300_K": 18.0, "coefficient_at_300_K_cm³_per_s": 2.6e-06, "cross_section_cm²": {"150 K": 5.6e-13, "450 K": 2.1e-13}, "its_activation_energy_near_300_K_eV": -0.02}}, "hole_capture": {"reaction": "F_O–H_i(+1) + h⁺ → F_O–H_i(+2)", "centre": "repulsive", "energy_released_eV": {"HSE06": 5.1, "DD-r²SCAN": 5.54, "HISS": 5.81, "r²SCAN": 4.3}, "barrier_on_the_curves_eV": {"HSE06": "over 2.5", "DD-r²SCAN": "over 2.5", "HISS": "over 2.5", "r²SCAN": "over 2.5"}, "Marcus's_barrier_eV": {"HSE06": "over 2.5", "DD-r²SCAN": "over 2.5", "HISS": "over 2.5", "r²SCAN": "over 2.5"}, "emitted_light_eV": {"HSE06": 4.05, "DD-r²SCAN": 4.45, "HISS": 4.73, "r²SCAN": 3.5}, "its_width_at_0_K_eV": {"HSE06": 0.56, "DD-r²SCAN": 0.57, "HISS": 0.58, "r²SCAN": 0.55}, "doubts_on_the_cross_section": "In HSE06 the capture releases over three times its relaxation energy, where one vibration gives far too little, and other routes usually take over.", "direct_multiphonon_cross_section_at_300_K_cm²": {"HSE06": "under 1e-24", "DD-r²SCAN": "under 1e-24", "HISS": "under 1e-24", "r²SCAN": "under 1e-24"}, "in_HSE06": {"coupling_eV_per_u½Å": 0.0082, "coupling_taken_at": "F_O–H_i(+1)", "Sommerfeld_factor_at_300_K": 0.016}}, "agreement_between_methods": {"the_level_lies": {"in the gap's upper half": "HSE06, DD-r²SCAN, HISS and r²SCAN"}, "the_lower_barrier_on_the_curves_is": {"the electron's": "HSE06, DD-r²SCAN, HISS and r²SCAN"}, "the_electron's_capture_is": {"not inverted": "HSE06, DD-r²SCAN, HISS and r²SCAN"}, "the_hole's_capture_is": {"inverted": "HSE06, DD-r²SCAN, HISS and r²SCAN"}, "range_of_λ_among_the_hybrids_as_percent_of_its_mean": 5}, "atoms_in_HSE06": {"orbital_that_takes_the_carrier": "By Löwdin's projections at x = 0.5 and one k-point, which can make like atoms differ, it has 48% on Zr1 (mostly d), 10% on Zr4 (mostly d) and 6% on Hf4 (mostly d), and 22% on the half of the atoms that is furthest from the defect.", "bonds_and_near_distances_that_change_most_Å_from_+2_to_+1": ["O11–Hf5 2.305 → 2.142", "O9–Zr1 2.250 → 2.402", "O10–Zr1 2.091 → 2.168", "O11–Zr1 2.114 → 2.180", "Zr1–O8 2.158 → 2.218", "O10–Hf3 2.271 → 2.212"], "columns": "atom | place at x = 0, in Å from the defect's middle | move to x = 1, in Å | moments at x = 0 and 1, in μB | Bader charges likewise", "nearest_atoms": ["H1 | 1.02 -0.31 -1.05 | 0.00 0.01 0.00 | 0.00 0.00 | 0.58 0.58", "F1 | -1.02 0.31 1.05 | 0.01 -0.01 -0.01 | 0.00 0.01 | -0.82 -0.83", "O1 | 0.30 0.25 -1.37 | 0.00 0.01 0.00 | 0.00 0.00 | -1.32 -1.32", "O2 | 2.13 -1.66 -2.02 | -0.01 0.00 0.02 | 0.00 0.00 | -1.39 -1.39", "Zr1 | -1.90 2.10 1.82 | -0.09 -0.02 0.05 | 0.00 0.48 | 2.76 2.41", "O3 | 2.84 0.98 -1.47 | 0.01 0.00 0.00 | 0.00 0.00 | -1.38 -1.39", "Hf1 | -1.61 -0.83 -0.84 | -0.01 0.02 0.02 | 0.00 0.00 | 2.78 2.78", "Zr2 | 0.89 -0.75 1.83 | -0.01 0.01 0.00 | 0.00 0.00 | 2.75 2.74", "Zr3 | 0.82 -0.77 -3.44 | 0.00 0.00 0.01 | 0.00 0.00 | 2.73 2.72", "Hf2 | 1.18 2.13 -0.73 | -0.01 0.01 0.00 | 0.00 0.00 | 2.78 2.77", "O4 | -0.23 -1.96 0.47 | 0.01 0.00 0.00 | 0.00 0.00 | -1.39 -1.39", "O5 | 1.61 0.97 1.02 | 0.00 0.01 0.00 | 0.00 0.00 | -1.37 -1.37", "O6 | 2.41 -1.71 0.50 | 0.01 0.00 0.01 | 0.00 0.00 | -1.39 -1.39", "O7 | -0.47 -2.06 -2.08 | -0.01 0.02 0.01 | 0.00 0.00 | -1.38 -1.38", "O8 | -3.56 0.97 1.04 | 0.00 -0.11 -0.12 | 0.00 0.04 | -1.37 -1.38", "O9 | -0.27 2.97 0.53 | 0.02 0.05 -0.03 | 0.00 0.01 | -1.38 -1.38", "O10 | -0.48 3.00 3.07 | 0.05 0.00 0.01 | 0.00 0.02 | -1.38 -1.39", "O11 | -3.10 3.34 3.04 | 0.06 0.15 0.11 | 0.00 0.05 | -1.38 -1.42", "Hf3 | 1.12 1.98 4.32 | -0.01 0.01 -0.01 | 0.00 0.00 | 2.79 2.79", "Hf4 | -4.15 1.94 4.30 | 0.02 0.03 -0.02 | 0.00 0.10 | 2.79 2.72", "Hf5 | -1.50 4.37 4.34 | 0.01 0.00 0.00 | 0.00 0.02 | 2.79 2.77", "Zr4 | -4.50 4.36 1.77 | 0.03 -0.06 0.01 | 0.00 0.10 | 2.75 2.70"]}, "curves_in_HSE06": {"columns": "x | Q in u½Å | the cell's energy in eV above its own minimum, of F_O–H_i(+2) | of F_O–H_i(+1). Brackets mark a point that the curve leaves out, as one charge's electrons are changing their state there or before it, and a dash one that wasn't obtained.", "points": ["-1.81 | -3.74 | 2.613 | (2.763)", "-1.34 | -2.77 | 1.407 | (1.592)", "-0.88 | -1.82 | 0.603 | (0.818)", "-0.43 | -0.88 | 0.141 | (0.380)", "0.00 | 0.00 | 0.000 | (0.242)", "0.25 | 0.52 | 0.048 | (0.224)", "0.50 | 1.03 | 0.192 | 0.131", "0.75 | 1.55 | 0.432 | 0.037", "1.00 | 2.07 | 0.768 | 0.000", "1.50 | 3.10 | 1.729 | 0.171", "1.92 | 3.97 | 2.856 | 0.616", "2.37 | 4.89 | 4.348 | 1.411", "2.83 | 5.85 | 6.232 | 2.609"]}, "host_crystal": {"primitive_cell_Å": ["0.0000 5.0511 0.0000", "-0.0077 0.0000 5.0781", "5.2654 0.0000 -0.0080"], "supercell_matrix": [[-2, 1, -1], [1, -2, -1], [-1, -2, 1]], "nearest_image_Å": 12.5, "means_over_directions_in_r²SCAN": {"optical_permittivity": 4.88, "static_permittivity": 23.6, "mean_longitudinal_optical_phonon_meV": 83}, "masses_of_one_band_and_valley_in_HSE06": {"electron": {"density_of_states": 1.8, "harmonic_mean": 1.8}, "hole": {"density_of_states": 2.5, "harmonic_mean": 1.7}}}, "notes_on_the_results": {"notes_with_values_in_HSE06_unless_they_name_another_method": ["F_O–H_i(+1) is never the lowest charge (a negative U), by at least 1.29 eV: +2 and 0 are equal at 3.82 eV from the valence band's edge.", "In the search for starts this pair at +2 lay above its separated parts at every Fermi level, so there it isn't bound, and would last only while they can't move."]}, "run_times": ["HSE06 relaxation and search for lower electronic states in our DFT code, 3 runs (145 atoms): 29 to 50 s each on one H100.", "HSE06 in our DFT code: both charges' relaxations, the points of both curves, and the searches for lower electronic states (145 atoms): 241 s on one H100.", "HSE06 relaxation of the perfect supercell, and band edges in the primitive cell, in our DFT code (144 atoms): 24 s on one H200.", "HSE06 electron–phonon couplings with the band edges in our DFT code (145 atoms): 112 s on one H100.", "DD-r²SCAN in our DFT code: both charges' relaxations, the points of both curves, and the searches for lower electronic states (145 atoms): 301 s on one H100.", "DD-r²SCAN relaxation of the perfect supercell, and band edges in the primitive cell, in our DFT code (144 atoms): 31 s on one H200.", "HISS in our DFT code: both charges' relaxations, the points of both curves, and the searches for lower electronic states (145 atoms): 334 s on one H100.", "HISS relaxation of the perfect supercell, and band edges in the primitive cell, in our DFT code (144 atoms): 34 s on one H200.", "r²SCAN in our DFT code: both charges' relaxations, the points of both curves, and the searches for lower electronic states (145 atoms): 1,215 s on 32 vCPUs (AMD EPYC 9755).", "r²SCAN relaxation of the perfect supercell, and band edges in the primitive cell, in our DFT code (144 atoms): 30 s on 32 vCPUs (AMD EPYC)."]}